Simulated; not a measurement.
{"formula": "BiFe2I8", "space_group": "Cm", "property": "Bader charges", "method": {"name": "r²SCAN+U+rVV10 (U = 2.5 eV on Fe), with Bader's analysis of the density", "program": "our DFT code", "known_error": "In our tests on over 100 crystals, our DFT code's and VASP's mean charges of an element differed by 0.01 e in the median, and by about 0.3 e at most, in perchlorates, where our DFT code's match a calculation with all the electrons."}, "notes": ["Sites are numbered by element in the order of the structure's list, and are given only where an element's atoms differ by 0.05 e or more.", "A Bader charge is not an oxidation state: in a salt it's usually smaller, and in an alloy it also counts how the atoms share the space.", "Our own script averages the atoms' charges, and gives any maximum of the density on a bond between two like atoms of a non-metal or metalloid to those atoms.", "The values leave out spin–orbit coupling.", "The remaining notes are on the crystal's structure and ground state.", "In our tests on five chlorides and bromides, the gap in r²SCAN with a U was up to 1.5 eV too narrow.", "With spin–orbit coupling a gap in r²SCAN+U+rVV10 is usually too narrow, so it needn't be nearer the real one than the gap without.", "r²SCAN+U+rVV10 can choose the wrong magnetic order, or give one to a crystal that really has none.", "With a U, an order of the d orbitals can distort a crystal far more than it really does."], "caution": "The crystal's structure or ground state is in some doubt; see the notes after the results.", "values": {"mean_charges_e": {"Bi": 1.18, "Fe": 1.07, "I": -0.42}, "charges_of_unlike_sites_e": {"Fe1": 1.01, "Fe2": 1.13, "I1": -0.44, "I2": -0.54, "I3": -0.38, "I4": -0.39, "I5": -0.41, "I6": -0.38}, "mean_basin_volumes_Å3": {"Bi": 24.8, "Fe": 15.0, "I": 48.6}}, "structure": {"cell": {"a": 14.969, "b": 8.525, "c": 7.004, "beta": 92.92}, "sites": [["Bi", "2a", 0, 0, 0], ["Fe", "2a", 0.1764, 0, 0.6259], ["Fe", "2a", 0.8183, 0, 0.3905], ["I", "2a", 0.1728, 0, 0.2441], ["I", "2a", 0.3384, 0, 0.7568], ["I", "2a", 0.6579, 0, 0.2688], ["I", "2a", 0.8129, 0, 0.7578], ["I", "4b", 0.0783, 0.2448, 0.7507], ["I", "4b", 0.4045, 0.2578, 0.269]], "relaxed_in": "r²SCAN+U+rVV10 (U = 2.5 eV on Fe)", "starting_structure": "a calculated one from the Alexandria database"}, "ground_state": {"method": "r²SCAN+U+rVV10", "program": "our DFT code", "energy_above_hull_meV_per_atom": 84, "magnetic_order": "antiferromagnetic"}, "notes_on_the_results": {"notes": ["The remaining notes are on the crystal's structure and ground state.", "The crystal's relaxation began in space group C2/m with 11 atoms in the primitive cell, and didn't keep that symmetry.", "The ground state's band edges weren't searched for again with spin–orbit coupling, so its gap with that may be too wide."]}, "run_times": {"this_property": ["Our DFT code, r²SCAN+U+rVV10 single point with Bader charges (22 atoms, 48 k-points, spin-polarised): 8.1 min on 16 vCPUs (Intel Xeon)."]}}